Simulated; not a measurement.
{"formula": "BaY2MgO5", "space_group": "Immm", "property": "phonon spectrum", "method": {"name": "harmonic phonons by finite displacements in r²SCAN", "program": "The DFT code for the forces and phonopy 4.13 for the interpolation, with our own scripts for the force constants and sums", "known_error": "In our tests of r²SCAN on insulators without moments, the highest optical frequency at Γ, without any longitudinal shift, was typically 1.3% from the measured one (91 crystals) and the entropy at 298 K 1.2% (62), with nine in ten within about 6 and 4%, but one soft polar mode was 30% too low."}, "notes": ["The force constants are from frozen waves at 12 distinct wavevectors, on a superlattice that is at least 13 Å across.", "The LO–TO splitting is from Born charges and ε∞ found by perturbation theory with r²SCAN.", "The optical frequencies at Γ are without the shift of the longitudinal modes.", "The sums over the modes are given whether or not the crystal survives to each temperature, and leave out anharmonicity and thermal expansion.", "An instability between the calculated wavevectors could be missed, as could a weak one to a uniform strain.", "The Debye temperature is that of a Debye spectrum with the same mean frequency, and can lie far from the usual one, which rests on the sound waves.", "The dispersion's lines are in the reciprocal axes of the conventional cell, and run from Γ up to the wave that doubles the primitive cell. At ζ = 0 the longitudinal modes have their shift for that direction.", "Wavevectors q are in the reciprocal axes of the conventional cell.", "The remaining notes are on the crystal's structure and ground state.", "The gap in r²SCAN is typically 20 to 30% too narrow, by our tests."], "values": {"has_imaginary_modes": false, "highest_frequency_cm-1": 851, "optical_frequencies_at_gamma_cm-1": [58, 90, 114, 134, 158, 165, 215, 222, 231, 232, 270, 296, 307, 323, 334, 358, 376, 397, 424, 426, 434, 530, 596, 827], "highest_longitudinal_frequency_at_gamma_cm-1": 851, "frequencies_at_zone_boundary_cm-1": {"q = (0, 0, 1)": [46, 66, 86, 99, 116, 134, 148, 179, 188, 192, 199, 237, 239, 249, 283, 313, 322, 322, 372, 388, 389, 470, 476, 517, 554, 620, 827], "q = (0, 1/2, 1/2)": [49, 86, 88, 99, 111, 136, 167, 190, 212, 213, 217, 242, 257, 288, 306, 317, 323, 332, 355, 379, 383, 462, 482, 497, 573, 587, 827], "q = (1/2, 1/2, 0)": [81, 89, 95, 135, 149, 156, 176, 189, 199, 214, 236, 236, 242, 312, 320, 325, 337, 349, 377, 409, 421, 462, 479, 489, 534, 610, 731], "q = (1/2, 0, 1/2)": [83, 90, 99, 109, 144, 151, 155, 175, 175, 210, 212, 215, 272, 284, 294, 320, 343, 364, 372, 395, 424, 432, 457, 527, 546, 619, 731]}, "dispersion_cm-1": {"(ζ, 0, 0)": {"ζ = 0": [0, 0, 0, 73, 90, 114, 134, 158, 165, 215, 231, 232, 270, 296, 307, 323, 328, 334, 358, 397, 424, 426, 434, 506, 530, 596, 851], "ζ = 1/2": [81, 90, 109, 111, 148, 150, 151, 167, 185, 196, 212, 233, 245, 274, 319, 327, 341, 365, 369, 395, 421, 424, 468, 516, 553, 619, 731], "ζ = 1": [46, 66, 86, 99, 116, 134, 148, 179, 188, 192, 199, 237, 239, 249, 283, 313, 322, 322, 372, 388, 389, 470, 476, 517, 554, 620, 827]}, "(0, ζ, 0)": {"ζ = 0": [0, 0, 0, 58, 103, 114, 153, 158, 165, 222, 226, 231, 232, 270, 296, 323, 334, 358, 376, 397, 413, 426, 434, 530, 570, 596, 827], "ζ = 1/2": [49, 82, 100, 105, 109, 136, 142, 205, 209, 217, 217, 258, 262, 269, 306, 323, 323, 334, 344, 379, 383, 472, 475, 498, 579, 580, 827], "ζ = 1": [46, 66, 86, 99, 116, 134, 148, 179, 188, 192, 199, 237, 239, 249, 283, 313, 322, 322, 372, 388, 389, 470, 476, 517, 554, 620, 827]}, "(0, 0, ζ)": {"ζ = 0": [0, 0, 0, 58, 90, 128, 134, 158, 165, 215, 222, 231, 232, 270, 307, 323, 334, 343, 376, 393, 424, 426, 434, 530, 574, 609, 827], "ζ = 1/2": [44, 44, 83, 87, 91, 129, 138, 155, 161, 218, 223, 227, 239, 255, 304, 314, 328, 329, 384, 388, 388, 455, 458, 524, 565, 615, 827], "ζ = 1": [46, 66, 86, 99, 116, 134, 148, 179, 188, 192, 199, 237, 239, 249, 283, 313, 322, 322, 372, 388, 389, 470, 476, 517, 554, 620, 827]}}, "density_of_states": {"bin_width_cm-1": 50, "percent_of_modes": [1, 10, 10, 13, 11, 9, 12, 8, 7, 6, 5, 5, 1, 0, 1, 1, 2]}, "mean_frequency_cm-1": 303, "mean_frequency_by_element_cm-1": {"Ba": 94, "Y": 198, "Mg": 363, "O": 376}, "debye_temperature_of_the_mean_frequency_K": 582, "widest_gap_cm-1": 111, "branch_groups": [{"branches": 26, "range_cm-1": [0, 620], "kinetic_energy_percent": {"O": 55, "Y": 23, "Ba": 12, "Mg": 11}}, {"branches": 1, "range_cm-1": [731, 851], "kinetic_energy_percent": {"O": 74, "Mg": 25}}], "zero_point_energy_meV_per_atom": 56.4, "vibrational_free_energy_meV_per_atom": {"50 K": 56, "100 K": 54, "200 K": 43, "298 K": 24, "600 K": -73, "1000 K": -259}, "vibrational_entropy_J_per_K_mol_atoms": {"50 K": 1.6, "100 K": 5.9, "200 K": 15.0, "298 K": 22.5, "600 K": 38.1, "1000 K": 50.4}, "isochoric_heat_capacity_J_per_K_mol_atoms": {"50 K": 3.6, "100 K": 9.4, "200 K": 17.0, "298 K": 20.4, "600 K": 23.6, "1000 K": 24.4}, "isochoric_specific_heat_at_298_K_J_per_g_K": 0.438, "mean_on_site_force_constant_N_per_m": {"Ba": 89, "Y": 246, "Mg": 237, "O": 156}, "rms_displacement_along_one_axis_at_298_K_Å": {"Ba": 0.091, "Y": 0.062, "Mg": 0.078, "O": 0.085}, "rms_displacement_along_one_axis_at_0_K_Å": {"Ba": 0.038, "Y": 0.034, "Mg": 0.05, "O": 0.059}, "rms_displacement_by_axis_at_298_K_Å": {"Ba": {"a": 0.104, "b": 0.081, "c": 0.086}, "Y": {"a": 0.065, "b": 0.063, "c": 0.057}, "Mg": {"a": 0.053, "b": 0.097, "c": 0.077}, "O": {"a": 0.085, "b": 0.088, "c": 0.082}}}, "structure": {"cell": {"a": 3.769, "b": 5.78, "c": 11.361}, "sites": [["Ba", "2a", 0, 0, 0], ["Y", "4j", 0.5, 0, 0.2953], ["Mg", "2c", 0.5, 0.5, 0], ["O", "2d", 0.5, 0, 0.5], ["O", "8l", 0, 0.2398, 0.3514]], "relaxed_in": "r²SCAN", "starting_structure": "a calculated one, made by putting other elements into a structure from the Materials Project or the Crystallography Open Database and relaxing it with the learned potential PET-OMat"}, "ground_state": {"method": "r²SCAN", "program": "dft", "energy_above_hull_meV_per_atom": 21, "magnetic_order": "none"}, "notes_on_the_results": {"notes": ["The zone's boundary is listed only where a wave doubles the cell. The softest mode there has 99% of its kinetic energy on Ba, and moves the atoms mostly along a. Ba moves furthest."]}, "run_times": {"this_property": ["r²SCAN single point, 46 runs: from 10 s (9 atoms, 128 k-points) to 28 s (18 atoms, 64 k-points) on 4 vCPUs, summing to 17 min.", "r²SCAN single point, 48 runs (36 atoms, 32 k-points): 13 to 30 s each on 16 vCPUs, summing to 14 min.", "r²SCAN DFPT permittivity and Born charges with their ground state (9 atoms, 64 k-points, further k-points of its own for the field's response): 20 s on 4 vCPUs (Intel Xeon).", "phonopy, phonon spectrum and thermal properties from given force constants (9 atoms): 5 s on 4 vCPUs (Intel Xeon).", "phonopy, phonon density of states from given force constants (9 atoms): 4 s on 4 vCPUs (Intel Xeon).", "phonopy, phonon dispersion from given force constants (9 atoms): 2 s on 4 vCPUs (AMD EPYC).", "Together these used 4.9 vCPU-hours."]}}